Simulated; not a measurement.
{"formula": "Na3BaSi3", "space_group": "P6_3/m", "property": "band gap", "method": {"name": "HSE06, without phonons or spin–orbit coupling", "program": "dft", "known_error": "In our tests HSE06 closed several narrow gaps, of up to 0.3 eV, and an optical one of 0.75 eV. A zero can also be false where the real crystal has a lower symmetry."}, "structure": {"cell": {"a": 10.92, "c": 3.924}, "sites": [["Na", "6h", 0.32, 0.0991, 0.25], ["Ba", "2c", "1/3", "2/3", 0.25], ["Si", "6h", 0.472, 0.4286, 0.25]], "relaxed_in": "r²SCAN", "starting_structure": "a calculated one from the Alexandria database"}, "values": {"band_gap_eV": 0.0}, "ground_state": {"method": "r²SCAN", "program": "dft", "energy_above_hull_meV_per_atom": 24, "band_gap_eV": 0.0, "magnetic_order": "none"}, "run_times": {"this_property": ["HSE06 single point with band energies (14 atoms, 63 k-points, bands at 5 k-points): 65 s on 16 vCPUs (Intel Xeon)."]}}